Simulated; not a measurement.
{"formula": "Y2Ru2In", "space_group": "Immm", "property": "Mössbauer parameters", "of": {"nucleus": "99Ru"}, "method": {"name": "r²SCAN", "program": "dft", "known_error": "In our tests its isomer shifts missed 11 measured ones by 0.06 mm/s on average, of a range of 1.9."}, "notes": ["The parameters are for atoms at rest. Velocities are for the γ ray of 89.4 keV. The coupling is eQVzz, for the excited level's tabulated quadrupole moment Q of +231 mb (Stone, IAEA, INDC(NDS)-0833, 2021).", "The isomer shift is against Ru metal, from the density at the nucleus by a straight line that is fitted to the measured shifts of 11 sites. Four of those are complex ions, which we calculated in salts of our own choice. We haven't compared this nucleus's calculated couplings with measured ones.", "Spin–orbit coupling is left out, which can move the gradients at and beside In. In our tests it moved some heavy elements' by next to nothing, and Bi's in Bi₂Se₃ by over half."], "structure": {"cell": {"a": 4.43, "b": 5.788, "c": 8.357}, "sites": [["Y", "4i", 0, 0, 0.2919], ["Ru", "4g", 0, 0.2909, 0], ["In", "2b", 0, 0.5, 0.5]], "relaxed_in": "r²SCAN", "starting_structure": "a calculated one from the Open Quantum Materials Database"}, "values": {"sites": {"Ru": {"isomer_shift_mm_per_s": 0.05, "quadrupole_coupling_mm_per_s": 0.08, "Vzz_1e21_V_per_m2": 0.99, "asymmetry": 0.79, "Vzz_axis": "along a"}}}, "ground_state": {"method": "r²SCAN", "program": "dft", "energy_above_hull_meV_per_atom": 25, "magnetic_order": "none"}, "notes_on_the_results": {"notes": ["By Löwdin's projections, Ru's d orbitals hold 7.51 electrons, and dxy + dx²−y² − (dxz + dyz)/2 − dz² is +0.08, with z along the axis of Vzz. These counts move charge from anions to cations, so they compare only between sites with like neighbours, and to about 0.03 electron. A positive imbalance makes Vzz more positive, but uneven p orbitals, which aren't counted, often outweigh it."]}, "run_times": {"this_property": ["r²SCAN single point with electric field gradients (5 atoms, 4,000 k-points): 11 s on 16 vCPUs (AMD EPYC).", "r²SCAN single point with electric field gradients (5 atoms, 1,728 k-points): 25 s on 4 vCPUs (AMD EPYC).", "r²SCAN single point (5 atoms, 864 k-points): 19 s on 4 vCPUs (AMD EPYC).", "Together these used 5.9 vCPU-minutes."]}}